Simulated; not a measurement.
{"formula": "Bi12SnO20", "space_group": "I23", "property": "surface energy and band edges", "of": {"face": "(1 1 0)", "termination": "half a plane of Bi, with 3 O at 0.91 Å beneath it as cut"}, "method": {"name": "r²SCAN on a slab, with HSE06 for the band edges that are marked so", "program": "dft", "known_error": "In our tests on ten faces, ionisation energies were on average 0.4 eV off in HSE06 and 0.8 in r²SCAN, and up to 1.1 and 1.7 too low (MgO), and seven faces' affinities 0.3 and 0.4 eV off on average, and up to 0.9 and 1.2; the surface energy is untested."}, "notes": ["The band edges are the crystal's own, and leave out the face's states in the gap.", "The cut leaves half of one plane on each side, and a face that ends in a whole plane can have very different values.", "The cut breaks 10.7 Bi–O (2.23 to 2.60 Å) bonds per nm², for the two new faces together.", "The slab is bare and stoichiometric. A learned potential (PET-OMat) chose its cut and starting positions, from which r²SCAN relaxed it, with its middle held. A reconstruction may have been missed.", "The remaining notes are on the crystal's structure and ground state.", "With spin–orbit coupling a gap in r²SCAN is usually too narrow, so it needn't be nearer the real one than the gap without."], "caution": "The crystal's structure or ground state is in some doubt; see the notes after the results.", "structure": {"cell": {"a": 10.26}, "sites": [["Bi", "24f", 0.0153, 0.1767, 0.3198], ["Sn", "2a", 0, 0, 0], ["O", "8c", 0.1888, 0.1888, 0.1888], ["O", "8c", 0.3894, 0.3894, 0.3894], ["O", "24f", 0.0119, 0.3661, 0.7455]], "relaxed_in": "r²SCAN", "starting_structure": "a calculated one from the Materials Cloud three-dimensional crystals database, as copied in the data set Massive Atomic Diversity", "slab": {"atoms": 99, "thickness_A": 21.8, "surface_cell": {"a": 8.89, "b": 8.89, "gamma": 109.5}}}, "values": {"surface_energy_J_per_m2": 0.56, "ionisation_energy_eV": 5.69, "electron_affinity_eV": 2.84, "ionisation_energy_hse06_eV": 6.15, "electron_affinity_hse06_eV": 2.63, "gap_at_face_eV": 2.66, "filled_surface_states_above_valence_top_eV": 0.19, "tensile_surface_stress_averaged_over_directions_N_per_m": -0.1, "outer_atoms_move_out_from_slab_middle_A": {"Bi": -0.29}}, "ground_state": {"method": "r²SCAN", "program": "dft", "energy_above_hull_meV_per_atom": 16, "magnetic_order": "none"}, "notes_on_the_results": {"notes": ["Relaxing forms new Bi–O bonds of 2.27 Å in place of severed ones.", "The values leave out spin–orbit coupling, which takes the crystal's gap from 2.85 to 2.57 eV, and can move both band edges.", "The remaining notes are on the crystal's structure and ground state.", "The ground state's band edges weren't searched for again with spin–orbit coupling, so its gap with that may be too wide.", "Without spin–orbit coupling, a wide gap in r²SCAN of an oxide of Bi is typically within about 10% of the measured edge of absorption."]}, "run_times": {"this_property": ["The learned potential PET-OMat, first guess at the structure, which DFT may not use (33 atoms): 13 s on 4 vCPUs (AMD EPYC).", "The learned potential PET-OMat, screening and relaxations of candidate slabs, 7 runs: from 17 s (at most 128 atoms) to 7.8 min (at most 200 atoms, 6 faces) on 16 vCPUs (AMD EPYC), summing to 24 min.", "r²SCAN single point, 16 runs: from 19 s (66 atoms, 4 k-points, cell with vacuum) to 15 min (165 atoms, 28 k-points, cell with vacuum) on 16 vCPUs (AMD EPYC), summing to 51 min.", "r²SCAN single point, 4 runs (33 atoms): from 37 s (32 k-points) to 63 s (36 k-points) on 4 vCPUs (AMD EPYC), summing to 3.2 min.", "r²SCAN relaxation in a fixed cell, 8 runs (cell with vacuum): from 25 s (66 atoms, 4 k-points, 6 steps) to 4.0 min (198 atoms, 2 k-points, 9 steps) on 16 vCPUs (AMD EPYC), summing to 15 min.", "r²SCAN single point with band energies, 4 runs (cell with vacuum): from 2.1 min (99 atoms, 4 k-points, bands at 12 k-points) to 8.0 min (198 atoms, 4 k-points, bands at 10 k-points) on 16 vCPUs (AMD EPYC), summing to 19 min.", "r²SCAN single point with band energies (33 atoms, 3×3×3 k-mesh, bands at 1 k-point): 14 s on 4 vCPUs (AMD EPYC).", "HSE06 single point with band energies (33 atoms, 3×3×3 k-mesh, bands at 1 k-point): 80 s on 16 vCPUs (AMD EPYC).", "HSE06 single point, 2 runs (66 atoms, 4 k-points, cell with vacuum): 26 to 74 min each on 16 vCPUs (AMD EPYC).", "HSE06 single point (132 atoms, 2 k-points, cell with vacuum): 82 min on 32 vCPUs (Intel Xeon).", "Together these used 100 vCPU-hours.", "These runs were for 6 cuts of its faces together."]}}